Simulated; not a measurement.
{"formula": "Ca2MgAl", "space_group": "P4/mmm", "property": "Bader charges", "method": {"name": "r²SCAN, with Bader's analysis of the density", "program": "our DFT code", "known_error": "In our tests on over 100 crystals, our DFT code's and VASP's mean charges of an element differed by 0.01 e in the median, and by about 0.3 e at most, in perchlorates, where our DFT code's match a calculation with all the electrons."}, "notes": ["A Bader charge is not an oxidation state: in a salt it's usually smaller, and in an alloy it also counts how the atoms share the space.", "Our own script averages the atoms' charges, and gives any maximum of the density on a bond between two like atoms of a non-metal or metalloid to those atoms.", "Electrons between the atoms, as in an electride, count as an atom's unless the density has a maximum there."], "structure": {"cell": {"a": 5.415, "c": 3.806}, "sites": [["Ca", "2e", 0, 0.5, 0.5], ["Mg", "1a", 0, 0, 0], ["Al", "1c", 0.5, 0.5, 0]], "relaxed_in": "r²SCAN", "starting_structure": "a calculated one from the Alexandria database"}, "values": {"mean_charges_e": {"Ca": 1.24, "Mg": -0.59, "Al": -1.89}, "mean_basin_volumes_Å3": {"Ca": 16.5, "Mg": 32.6, "Al": 46.1}}, "ground_state": {"method": "r²SCAN", "program": "our DFT code", "energy_above_hull_meV_per_atom": 49, "magnetic_order": "none"}, "notes_on_the_results": {"notes": ["The remaining notes are on the crystal's structure and ground state.", "The crystal's relaxation began in space group Pmm2 with 4 atoms in the primitive cell, and ended within 0.03 Å of the higher symmetry of space group P4/mmm.", "Another structure of this formula, one built by analogy with a form of Ca₂MgIn, in space group Fm-3m, lies 13 meV per atom below the crystal."]}, "run_times": {"this_property": ["Our DFT code, r²SCAN single point with Bader charges (4 atoms, 1,872 k-points): 38 s on 4 vCPUs (Intel Xeon)."]}}